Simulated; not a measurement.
{"formula": "HfTaSe4", "space_group": "P2/m", "property": "relaxed structure and formation energy", "method": {"name": "r²SCAN+rVV10", "program": "dft", "known_error": "On layered crystals in our tests, it missed measured formation enthalpies by 0.08 eV per atom and volumes by 1.9% on average. Its competing phases and elements may have used any of our builds. Put on one zero, their energies agreed within 0.13 meV per atom in nine of ten, but about one magnetic run in fifty ended in another state."}, "notes": ["A learned potential took the relaxation's first steps, and DFT finished it. No distortion of lower symmetry was looked for, except any that an order of spins or orbitals brings, so the crystal may be unstable against one.", "The values with spin–orbit coupling rest on a further run, with no atom moved. All the others leave it out.", "The hull is built from a list of measured and predicted phases of these elements, in the same method. Most of those were relaxed by a learned potential and then loosely by DFT, which in a few left the potential's cell as it was.", "In our tests the cohesive energies of 22 transition metals missed by 0.4 eV per atom on average, and a compound carries its elements' errors in proportion.", "The states at the Fermi level are averaged over about 0.1 eV.", "A label such as Se1 counts that element's sites, in the structure's order.", "The formation energy is relative to hcp Hf, bcc Ta and trigonal Se.", "Our list of phases has no other structure of this formula, so none was compared."], "values": {"formation_energy_eV_per_atom": -1.19, "energy_above_hull_meV_per_atom": 52, "cohesive_energy_eV_per_atom": 5.5, "band_gap_eV": 0.0, "states_at_fermi_level_per_eV_per_atom": 0.34, "unenhanced_sommerfeld_coefficient_mJ_per_K2_per_mol_of_atoms": 0.8, "density_g_per_cm3": 7.77, "volume_Å3_per_atom": 24.05, "magnetic_order": "none", "formation_energy_with_spin_orbit_eV_per_atom": -1.188, "band_gap_with_spin_orbit_eV": 0.0, "states_at_fermi_level_with_spin_orbit_per_eV_per_atom": 0.35, "dimensions_of_bonding": 2, "is_polar": false, "nearest_neighbours_Å": {"Ta–Se": 2.6, "Hf–Se": 2.65}, "neighbours": {"Hf": "6 Se (4 at 2.65 and 2 at 2.66 Å), 2 Hf at 3.60 Å and 4 Ta at 3.62 Å [HfSe₆ octahedron, angles 86 to 94°]", "Ta": "6 Se (2 at 2.60 and 4 at 2.61 Å) [TaSe₆ octahedron, angles 86 to 94°]", "Se1": "2 Ta at 2.61 Å and 1 Hf at 2.66 Å", "Se2": "1 Ta at 2.60 Å and 2 Hf at 2.65 Å"}, "shortest_distances_of_other_pairs_Å": {"Ta–Ta": 3.6}, "lowest_mixture_of_other_formulas": [{"formula": "HfSe2", "space_group": "P-3m1", "share_of_atoms": 0.5, "formation_energy_eV_per_atom": -1.545, "structure_is_from": "the Materials Project"}, {"formula": "TaSe2", "space_group": "P6_3/mmc", "share_of_atoms": 0.5, "formation_energy_eV_per_atom": -0.938, "structure_is_from": "the Materials Project"}], "energy_above_that_mixture_meV_per_atom": 52}, "structure": {"cell": {"a": 6.271, "b": 3.601, "c": 6.703, "beta": 107.57}, "sites": [["Hf", "1a", 0, 0, 0], ["Ta", "1e", 0.5, 0.5, 0], ["Se", "2m", 0.2581, 0, 0.7505], ["Se", "2n", 0.2558, 0.5, 0.2518]], "relaxed_in": "r²SCAN+rVV10", "before_relaxation": {"source": "a calculated one from the Alexandria database", "space_group": "P2/m", "cell": {"a": 6.288, "b": 3.619, "c": 7.146, "beta": 106.47}, "sites": [["Hf", "1a", 0, 0, 0], ["Ta", "1e", 0.5, 0.5, 0], ["Se", "2m", 0.264, 0, 0.7643], ["Se", "2n", 0.2499, 0.5, 0.2379]]}}, "notes_on_the_results": {"notes": ["Through its 6 Se, Hf shares edges with 2 Hf and 4 Ta. Through its 6 Se, Ta shares edges with 4 Hf and 2 Ta.", "The strongest bonds, judged by their lengths, form layers, and the shortest contact between those is Se–Se at 3.78 Å.", "No lower state came from starting with parallel or opposed spins."]}, "run_times": {"relaxation_and_ground_state": ["The learned potential PET-MAD, first guess at the structure, which DFT may not use (6 atoms): 10 s on 4 vCPUs (Intel Xeon).", "r²SCAN+rVV10 single point, 5 runs (6 atoms): from 8 s to 23 s (both of those: 240 k-points, light settings) on 4 vCPUs (Intel Xeon), summing to 67 s.", "r²SCAN+rVV10 single point, 7 runs (spin-polarised, light settings): from 5 s (6 atoms, 240 k-points) to 10 s (12 atoms, 120 k-points) on 16 vCPUs (AMD EPYC), summing to 52 s.", "r²SCAN+rVV10 relaxation, 2 runs (6 atoms): 15 s (240 k-points, 7 steps) and 22 s (616 k-points, 6 steps) on 16 vCPUs.", "r²SCAN+rVV10 single point with band energies (6 atoms, 300 k-points, bands at 420 k-points): 8 s on 16 vCPUs (Intel Xeon).", "r²SCAN+rVV10 single point with density of states (6 atoms, 128 k-points, 1,024-point k-mesh for the density of states): 14 s on 16 vCPUs (Intel Xeon).", "r²SCAN+rVV10+SOC single point with density of states (6 atoms, 128 k-points, 1,024-point k-mesh for the density of states): 29 s on 16 vCPUs (Intel Xeon).", "Together these used 42 vCPU-minutes."]}}